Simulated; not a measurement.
{"formula": "ScTaPt2Sn2", "space_group": "Pmn2_1", "property": "refractive index and optical absorption", "method": {"name": "r²SCAN by independent particles, moved to HSE06's gap, without excitons, local fields, phonons or spin–orbit coupling", "program": "dft", "known_error": "In our tests on 54 crystals with direct gaps over 1.2 eV, it missed the refractive index measured below the gap by 3% on average, while Abbe numbers were about a quarter too high, and absorption near the edge was often only half the measured."}, "notes": ["If p, d or f levels of Pt form a band edge, spin–orbit coupling mixes them, which can brighten a weak or forbidden transition, though not one that parity forbids, and can shrink the spread between polarisations.", "The onsets share the error of HSE06's gap. In our tests on nine compounds of Pd, Pt or Ir without moments, none an oxide, fluoride or chloride, HSE06 missed the measured gap by 0.3 eV on average, either way.", "The remaining notes are on the crystal's structure and ground state.", "In an intermetallic compound, boride, carbide or silicide of a transition metal, the gap in r²SCAN can be too wide as well as too narrow."], "caution": "Some of these results are doubtful; see the notes after them.", "structure": {"cell": {"a": 4.445, "b": 8.907, "c": 6.295}, "sites": [["Sc", "2a", 0, 0.1225, 0], ["Ta", "2a", 0, 0.6249, 0.0096], ["Pt", "2a", 0, 0.386, 0.2687], ["Pt", "2a", 0, 0.8635, 0.243], ["Sn", "2a", 0, 0.1218, 0.4953], ["Sn", "2a", 0, 0.6303, 0.5165]], "relaxed_in": "r²SCAN", "starting_structure": "a calculated one from the Open Quantum Materials Database"}, "values": {"refractive_index_at_long_wavelengths": 3.96, "electronic_permittivity": 15.7, "refractive_index_at_589_nm": 5.61, "refractive_index_at_589_nm_by_polarisation": {"along a": 5.44, "along b": 5.91, "along c": 5.48}, "birefringence_at_long_wavelengths": 0.011, "birefringence_at_589_nm": 0.467, "abbe_number": null, "onset_of_direct_absorption_at_1_per_μm_eV": 1.81, "onset_above_band_gap_eV": 0.79, "onset_of_direct_absorption_at_10_per_μm_eV": 2.06, "direct_absorption_at_589_nm_per_μm": 14, "efficiency_of_an_ideal_solar_cell_0.5_μm_thick_by_direct_absorption_percent": 14.4}, "ground_state": {"method": "r²SCAN", "program": "dft", "energy_above_hull_meV_per_atom": 14, "magnetic_order": "none"}, "notes_on_the_results": {"notes": ["Every transition is moved up by 0.20 eV, which makes the least direct gap 1.17 eV, as in HSE06. The band gap in HSE06 is 1.02 eV, and without phonons nothing is absorbed between the two.", "The transition across r²SCAN's least direct gap, at Γ, is forbidden or nearly so: its Kane energy 2|p|²/m is under 0.01 eV. The first transition at that point whose mean Kane energy is 1 eV or more lies 1.42 eV higher.", "Direct absorption that is under 1 per μm, but can still matter in a thick piece, begins at the least direct gap of 1.17 eV.", "Some polarisation reaches 1 per μm at 1.79 eV, and at 1.88 eV all of them do, a spread of 0.09 eV. By axis, it is first reached at 1.80 eV along a, 1.88 eV along b and 1.79 eV along c.", "Up to 8 eV, the mean ε₂, smoothed, has a peak of 28 at 2.7 eV.", "Light of 589 nm lies above the direct gap, so the index there is the real part of a complex one, which we haven't tested and which can change fast with the wavelength. The mean index rises by 0.7640 from 656 to 486 nm, for an Abbe number of 6.0, which doesn't count, since the crystal absorbs at or near those wavelengths.", "Sunlight (AM1.5G) offers 47.1 mA/cm² above the band gap of 1.02 eV, of which a film 500 nm thick on a mirror, with no reflection at its front, absorbs 22.0 by direct transitions. With only the radiative loss of a perfect absorber with that gap, a film's efficiency would be 14.4%.", "Spin–orbit coupling, which is left out, narrows the band gap by 0.06 eV, but hardly changes the least direct one.", "The remaining notes are on the crystal's structure and ground state.", "The crystal lies 14 meV per atom above another structure of this formula, one from our own calculations in space group I-42d."]}, "run_times": {"this_property": ["HSE06 single point with band energies (12 atoms, 90 k-points, bands at 2 k-points): 56 s on 16 vCPUs (AMD EPYC).", "r²SCAN single point with independent-particle optics, 2 runs (12 atoms, 120 k-points): 55 s (1 k-point for the optics, 58 empty bands) and 17 min (88 empty bands) on 4 vCPUs (AMD EPYC).", "Together these used 85 vCPU-minutes."]}}